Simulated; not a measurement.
{"material": "amorphous Zn₀.₆La₀.₄O₁.₂ on Si", "family": "amorphous insulators on silicon, germanium and other cubic channels", "design": {"channel": "Si", "host": "Zn", "guest": "La", "share": 0.4, "nitrogen": 0}, "what": "one periodic stack of amorphous Zn₀.₆La₀.₄O₁.₂ and Si(001), with two interfaces", "formula": "La22Zn33O82Si88", "method": "A stack is periodic, with two abrupt interfaces on Si(001), and has no native oxide, interlayer, hydrogen or fixed charge. The insulator has just enough extra anions to take the electrons of the faces' cut bonds. The insulator was melted and quenched between the faces by the learned potential PET-MAD, with every mass set to 25 u, under restraints that keep the channel whole, its back bonds free of anions, the anions apart and the film unpolarised. Then r²SCAN relaxed it for up to about eight steps at one k-point, with the channel's inner planes held, and lined up the two sides by the potentials at their atoms. The insulator's edges are medians over 6 cells of the glass alone, which PET-MAD quenched and r²SCAN relaxed. They are from PBE0 with 1/ε∞ of exact exchange, in one snapshot of PET-MAD's zero-point and 300 K vibrations. The channel's edges are HSE06's at r²SCAN's lattice, with the valence edge raised as spin–orbit coupling raises r²SCAN's. The code is our DFT code, but for the channel's lattice and spin–orbit shift and the glass's ε∞, which are VASP's.", "check_against_measurements": {"summary": "This method failed its check, against internal photoemission from one group on 12 channels and photoemission from seven groups on silicon. Between channels, a change in the insulator's conduction edge over the channel's valence edge was 0.68 eV off (root mean square), where 0.5 was allowed and predicting no change gives 0.70. A change of insulator was 0.69 eV off for electrons, against 0.64, and 0.87 for holes, against 0.92. Without silica, both were about twice as far off as predicting no change. Against internal photoemission, the conduction edges of insulators other than silica lay 0.5 eV too low on silicon, on average, and 0.5 eV too high on germanium. Barriers for holes were 0.7 eV too high on average, and Al₂O₃'s and HfO₂'s on silicon 0.9 to 2.3 eV too high. Nine of the alloy channels weren't compared, SiGe among them. The channel's gap, which the barrier for electrons subtracts, is unchecked, as are the density, the permittivity and the bonds.", "properties": {}}, "caveats": ["The potential feels no long-range field, and it sets where the ions near the interface end up, and so the interface's dipole. Melting eight pairs again in r²SCAN moved their mean barriers by up to 0.7 eV, and the standard errors leave that out.", "A stack has a gap if r²SCAN gives it over 0.3 eV at its one k-point. The others are averaged in, and the mean is unsound if they are the majority.", "By our own rule, a cell is partly crystallised if its cations' strongest Bragg peak is over half a perfect crystal's. Glassy ones have 0.15 to 0.4 of it, and some lie between.", "The hybrid's gaps of these glasses can miss those of real films by about 2 eV either way. Silica's is 9.9 eV against a measured 8.9 (Afanas'ev and Stesmans, 2000)."], "this_stack": {"electron_barrier_ev": 1.089, "hole_barrier_ev": 2.1, "r2scan_gap_at_one_k_point_ev": 0.017}, "mean_of_all_stacks": {"electron_barrier_ev": 0.856, "hole_barrier_ev": 2.334, "percent_with_a_gap": 70.0}, "partly_crystallised": false, "strongest_bragg_peak_of_the_cations": 0.185, "mean_atom_of_the_channel_faces": {"bonds_to_insulator_anions": 2.0, "bonds_to_insulator_cations": 0.0, "bonds_along_the_face": 0.0, "share_with_under_four_bonds": 0.0}, "largest_force_left_ev_angstrom": 0.06, "quench_ps": 14.7, "structure_from_learned_potential": {"lattice_angstrom": [[10.88, 0.0, 0.0], [0.0, 10.88, 0.0], [0.0, 0.0, 32.634]], "sites_fractional": [["Si", 0.979, 0.9676, 0.4201], ["Si", 0.2756, 0.256, 0.4193], ["Si", 0.9827, 0.4802, 0.421], ["Si", 0.2693, 0.767, 0.4226], ["Si", 0.49, 0.9752, 0.4171], ["Si", 0.7697, 0.2758, 0.42], ["Si", 0.469, 0.4819, 0.4179], ["Si", 0.7658, 0.7637, 0.4139], ["Si", 0.1264, 0.3693, 0.3798], ["Si", 0.3777, 0.1174, 0.3755], ["Si", 0.129, 0.8734, 0.3776], ["Si", 0.3648, 0.6232, 0.3764], ["Si", 0.6252, 0.3795, 0.3777], ["Si", 0.8747, 0.1229, 0.3802], ["Si", 0.6284, 0.8747, 0.3731], ["Si", 0.8795, 0.6198, 0.3759], ["Si", 0.001, 0.2463, 0.3362], ["Si", 0.2481, 0.999, 0.3338], ["Si", 0.0036, 0.7483, 0.3346], ["Si", 0.2438, 0.4962, 0.3345], ["Si", 0.5027, 0.2493, 0.3348], ["Si", 0.7524, 0.0047, 0.334], ["Si", 0.4978, 0.7462, 0.3342], ["Si", 0.749, 0.5011, 0.334], ["Si", 0.125, 0.125, 0.2917], ["Si", 0.375, 0.375, 0.2917], ["Si", 0.125, 0.625, 0.2917], ["Si", 0.375, 0.875, 0.2917], ["Si", 0.625, 0.125, 0.2917], ["Si", 0.875, 0.375, 0.2917], ["Si", 0.625, 0.625, 0.2917], ["Si", 0.875, 0.875, 0.2917], ["Si", 0.0, 0.0, 0.25], ["Si", 0.25, 0.25, 0.25], ["Si", 0.0, 0.5, 0.25], ["Si", 0.25, 0.75, 0.25], ["Si", 0.5, 0.0, 0.25], ["Si", 0.75, 0.25, 0.25], ["Si", 0.5, 0.5, 0.25], ["Si", 0.75, 0.75, 0.25], ["Si", 0.125, 0.375, 0.2084], ["Si", 0.375, 0.125, 0.2084], ["Si", 0.125, 0.875, 0.2084], ["Si", 0.375, 0.625, 0.2084], ["Si", 0.625, 0.375, 0.2084], ["Si", 0.875, 0.125, 0.2084], ["Si", 0.625, 0.875, 0.2084], ["Si", 0.875, 0.625, 0.2084], ["Si", 0.0, 0.25, 0.1667], ["Si", 0.25, 0.0, 0.1667], ["Si", 0.0, 0.75, 0.1667], ["Si", 0.25, 0.5, 0.1667], ["Si", 0.5, 0.25, 0.1667], ["Si", 0.75, 0.0, 0.1667], ["Si", 0.5, 0.75, 0.1667], ["Si", 0.75, 0.5, 0.1667], ["Si", 0.125, 0.125, 0.125], ["Si", 0.375, 0.375, 0.125], ["Si", 0.125, 0.625, 0.125], ["Si", 0.375, 0.875, 0.125], ["Si", 0.625, 0.125, 0.125], ["Si", 0.875, 0.375, 0.125], ["Si", 0.625, 0.625, 0.125], ["Si", 0.875, 0.875, 0.125], ["Si", 0.0038, 0.9961, 0.0843], ["Si", 0.2498, 0.2499, 0.0836], ["Si", 0.0002, 0.501, 0.0822], ["Si", 0.2505, 0.75, 0.0823], ["Si", 0.4979, 0.0035, 0.0812], ["Si", 0.7461, 0.2538, 0.0824], ["Si", 0.5028, 0.4978, 0.0834], ["Si", 0.7507, 0.7524, 0.0829], ["Si", 0.1285, 0.3758, 0.0413], ["Si", 0.3709, 0.1304, 0.0391], ["Si", 0.132, 0.8795, 0.0399], ["Si", 0.3739, 0.6184, 0.0424], ["Si", 0.6274, 0.3818, 0.038], ["Si", 0.8735, 0.1206, 0.0456], ["Si", 0.6289, 0.8808, 0.0403], ["Si", 0.8775, 0.6285, 0.0404], ["Si", 0.0081, 0.2322, 0.0054], ["Si", 0.2216, 0.0326, 0.9952], ["Si", 0.9916, 0.7695, 0.9994], ["Si", 0.2719, 0.4781, 0.9974], ["Si", 0.4811, 0.2725, 0.9982], ["Si", 0.781, 0.9838, 0.9987], ["Si", 0.5143, 0.7334, 0.0046], ["Si", 0.7333, 0.5335, 0.9956], ["O", 0.6882, 0.1347, 0.6566], ["Zn", 0.3423, 0.1614, 0.5772], ["O", 0.359, 0.545, 0.8082], ["O", 0.646, 0.1653, 0.5441], ["O", 0.7857, 0.8009, 0.8902], ["O", 0.106, 0.5761, 0.7899], ["O", 0.8173, 0.9218, 0.7277], ["La", 0.5027, 0.9567, 0.648], ["O", 0.6355, 0.9656, 0.8048], ["La", 0.9371, 0.5463, 0.6068], ["O", 0.0836, 0.958, 0.7523], ["O", 0.9323, 0.2936, 0.9678], ["O", 0.2212, 0.7394, 0.4682], ["O", 0.0971, 0.6274, 0.6536], ["O", 0.6914, 0.4961, 0.8165], ["Zn", 0.9253, 0.9358, 0.7789], ["O", 0.0398, 0.7326, 0.9538], ["O", 0.0961, 0.894, 0.6513], ["O", 0.3247, 0.5469, 0.712], ["O", 0.0956, 0.9392, 0.8586], ["Zn", 0.0697, 0.2868, 0.6621], ["O", 0.4226, 0.2115, 0.8776], ["O", 0.7645, 0.0406, 0.9535], ["La", 0.2126, 0.8079, 0.8238], ["O", 0.2554, 0.1901, 0.4629], ["O", 0.9188, 0.5933, 0.5393], ["Zn", 0.1918, 0.4997, 0.6772], ["O", 0.6224, 0.6367, 0.9869], ["Zn", 0.0136, 0.5079, 0.7429], ["O", 0.0392, 0.9868, 0.4646], ["O", 0.6491, 0.8927, 0.5976], ["O", 0.1056, 0.8719, 0.5482], ["O", 0.8759, 0.5936, 0.7193], ["Zn", 0.7713, 0.2736, 0.5188], ["O", 0.5114, 0.734, 0.5222], ["La", 0.995, 0.47, 0.9268], ["O", 0.8623, 0.7836, 0.801], ["Zn", 0.2723, 0.4022, 0.5908], ["La", 0.2084, 0.0248, 0.5088], ["O", 0.5478, 0.9892, 0.7175], ["La", 0.6271, 0.8076, 0.7487], ["O", 0.0299, 0.5393, 0.4634], ["O", 0.3791, 0.7784, 0.6437], ["Zn", 0.085, 0.9718, 0.5979], ["Zn", 0.2129, 0.7623, 0.6456], ["La", 0.363, 0.572, 0.5314], ["O", 0.9393, 0.3073, 0.5288], ["Zn", 0.8241, 0.1962, 0.9317], ["Zn", 0.1885, 0.6783, 0.9204], ["O", 0.3768, 0.3763, 0.9829], ["Zn", 0.6916, 0.1341, 0.7912], ["O", 0.2524, 0.9941, 0.9488], ["La", 0.4982, 0.2347, 0.4949], ["O", 0.9926, 0.144, 0.6863], ["Zn", 0.5884, 0.2472, 0.6933], ["O", 0.1672, 0.5009, 0.5545], ["La", 0.9951, 0.2084, 0.7572], ["O", 0.1076, 0.1306, 0.9884], ["Zn", 0.5305, 0.5713, 0.8246], ["O", 0.1115, 0.3785, 0.7173], ["Zn", 0.8693, 0.2196, 0.8536], ["Zn", 0.6906, 0.4046, 0.872], ["O", 0.2044, 0.533, 0.9575], ["O", 0.4478, 0.1767, 0.6239], ["O", 0.9073, 0.3963, 0.777], ["O", 0.5248, 0.9471, 0.8987], ["O", 0.0737, 0.6111, 0.8757], ["La", 0.4894, 0.5956, 0.665], ["O", 0.5351, 0.4956, 0.8859], ["Zn", 0.119, 0.0127, 0.6954], ["La", 0.9408, 0.7809, 0.6909], ["O", 0.1974, 0.211, 0.7905], ["O", 0.1639, 0.1284, 0.5736], ["O", 0.9201, 0.055, 0.596], ["Zn", 0.5359, 0.2142, 0.8339], ["Zn", 0.3697, 0.8928, 0.9229], ["O", 0.6093, 0.4097, 0.6704], ["La", 0.9046, 0.5774, 0.8238], ["O", 0.3069, 0.7602, 0.8883], ["O", 0.711, 0.5721, 0.5981], ["Zn", 0.0289, 0.4559, 0.5173], ["O", 0.3839, 0.3608, 0.431], ["La", 0.5941, 0.7152, 0.9076], ["O", 0.4279, 0.2539, 0.7223], ["La", 0.5849, 0.343, 0.5967], ["Zn", 0.5569, 0.1191, 0.9118], ["Zn", 0.1914, 0.5133, 0.8394], ["O", 0.7919, 0.5127, 0.951], ["O", 0.6936, 0.7125, 0.4539], ["O", 0.8764, 0.3773, 0.4315], ["Zn", 0.3382, 0.2168, 0.6694], ["O", 0.2316, 0.3467, 0.6448], ["Zn", 0.8392, 0.9003, 0.5844], ["La", 0.6096, 0.9504, 0.5302], ["O", 0.4864, 0.5478, 0.4626], ["La", 0.7157, 0.4479, 0.743], ["O", 0.9416, 0.3205, 0.6218], ["O", 0.2226, 0.3757, 0.8739], ["O", 0.4032, 0.8495, 0.432], ["La", 0.3007, 0.3811, 0.7607], ["O", 0.6267, 0.7622, 0.6761], ["O", 0.4063, 0.0525, 0.5342], ["O", 0.3322, 0.9918, 0.8281], ["La", 0.3656, 0.0374, 0.7547], ["O", 0.8809, 0.4019, 0.8715], ["O", 0.539, 0.0294, 0.4596], ["Zn", 0.0003, 0.2131, 0.5732], ["O", 0.9671, 0.1371, 0.8956], ["O", 0.4557, 0.7819, 0.9626], ["O", 0.7019, 0.2253, 0.8863], ["La", 0.9513, 0.9245, 0.9084], ["La", 0.7052, 0.608, 0.5263], ["O", 0.4238, 0.5172, 0.5967], ["O", 0.5675, 0.7465, 0.8369], ["O", 0.3768, 0.8215, 0.7661], ["La", 0.205, 0.1423, 0.8603], ["Zn", 0.7254, 0.0559, 0.7087], ["O", 0.3853, 0.3235, 0.5487], ["Zn", 0.3825, 0.6517, 0.7566], ["O", 0.8064, 0.8345, 0.5298], ["O", 0.879, 0.7615, 0.6243], ["O", 0.8764, 0.8565, 0.4312], ["Zn", 0.7, 0.7341, 0.623], ["O", 0.2887, 0.0551, 0.6885], ["O", 0.5488, 0.2049, 0.9622], ["O", 0.886, 0.8757, 0.9885], ["O", 0.7232, 0.2179, 0.7385], ["Zn", 0.4924, 0.9222, 0.8399], ["Zn", 0.3944, 0.389, 0.8873], ["Zn", 0.5164, 0.7287, 0.4629], ["O", 0.7075, 0.2351, 0.4623], ["O", 0.6384, 0.4093, 0.5292], ["Zn", 0.858, 0.1554, 0.6417], ["La", 0.996, 0.767, 0.5015], ["O", 0.8713, 0.1071, 0.8063], ["Zn", 0.7348, 0.8474, 0.8365], ["O", 0.5582, 0.601, 0.7441]]}, "structure_after_r2scan": {"lattice_angstrom": [[10.88, 0.0, 0.0], [0.0, 10.88, 0.0], [0.0, 0.0, 32.634]], "sites_fractional": [["Si", 0.9756, 0.9693, 0.4203], ["Si", 0.2764, 0.2536, 0.4188], ["Si", 0.9801, 0.4834, 0.4215], ["Si", 0.266, 0.7747, 0.4215], ["Si", 0.4911, 0.9758, 0.4165], ["Si", 0.7655, 0.2794, 0.4196], ["Si", 0.4654, 0.4834, 0.4175], ["Si", 0.7646, 0.7628, 0.4138], ["Si", 0.1248, 0.3695, 0.3804], ["Si", 0.3791, 0.1179, 0.3744], ["Si", 0.1262, 0.8783, 0.3765], ["Si", 0.3611, 0.6254, 0.3761], ["Si", 0.6224, 0.3826, 0.3768], ["Si", 0.8714, 0.1243, 0.3802], ["Si", 0.6275, 0.8737, 0.3724], ["Si", 0.8793, 0.621, 0.3751], ["Si", 0.9997, 0.2465, 0.3365], ["Si", 0.2488, 0.0001, 0.3334], ["Si", 0.0034, 0.7493, 0.3344], ["Si", 0.2427, 0.4951, 0.3348], ["Si", 0.503, 0.2503, 0.3345], ["Si", 0.7523, 0.0042, 0.334], ["Si", 0.4964, 0.7456, 0.3342], ["Si", 0.7494, 0.5013, 0.3338], ["Si", 0.125, 0.125, 0.2917], ["Si", 0.375, 0.375, 0.2917], ["Si", 0.125, 0.625, 0.2917], ["Si", 0.375, 0.875, 0.2917], ["Si", 0.625, 0.125, 0.2917], ["Si", 0.875, 0.375, 0.2917], ["Si", 0.625, 0.625, 0.2917], ["Si", 0.875, 0.875, 0.2917], ["Si", 0.0, 0.0, 0.25], ["Si", 0.25, 0.25, 0.25], ["Si", 0.0, 0.5, 0.25], ["Si", 0.25, 0.75, 0.25], ["Si", 0.5, 0.0, 0.25], ["Si", 0.75, 0.25, 0.25], ["Si", 0.5, 0.5, 0.25], ["Si", 0.75, 0.75, 0.25], ["Si", 0.125, 0.375, 0.2084], ["Si", 0.375, 0.125, 0.2084], ["Si", 0.125, 0.875, 0.2084], ["Si", 0.375, 0.625, 0.2084], ["Si", 0.625, 0.375, 0.2084], ["Si", 0.875, 0.125, 0.2084], ["Si", 0.625, 0.875, 0.2084], ["Si", 0.875, 0.625, 0.2084], ["Si", 0.0, 0.25, 0.1667], ["Si", 0.25, 0.0, 0.1667], ["Si", 0.0, 0.75, 0.1667], ["Si", 0.25, 0.5, 0.1667], ["Si", 0.5, 0.25, 0.1667], ["Si", 0.75, 0.0, 0.1667], ["Si", 0.5, 0.75, 0.1667], ["Si", 0.75, 0.5, 0.1667], ["Si", 0.125, 0.125, 0.125], ["Si", 0.375, 0.375, 0.125], ["Si", 0.125, 0.625, 0.125], ["Si", 0.375, 0.875, 0.125], ["Si", 0.625, 0.125, 0.125], ["Si", 0.875, 0.375, 0.125], ["Si", 0.625, 0.625, 0.125], ["Si", 0.875, 0.875, 0.125], ["Si", 0.0024, 0.9971, 0.0839], ["Si", 0.2498, 0.249, 0.0834], ["Si", 0.9996, 0.5017, 0.0823], ["Si", 0.2491, 0.7507, 0.0824], ["Si", 0.498, 0.0034, 0.0814], ["Si", 0.7463, 0.2531, 0.0825], ["Si", 0.5014, 0.4988, 0.0837], ["Si", 0.7505, 0.7526, 0.0827], ["Si", 0.1261, 0.3751, 0.0417], ["Si", 0.3709, 0.1288, 0.0388], ["Si", 0.1299, 0.8794, 0.0394], ["Si", 0.3709, 0.6185, 0.0425], ["Si", 0.6259, 0.3811, 0.039], ["Si", 0.8722, 0.1211, 0.0443], ["Si", 0.6277, 0.8805, 0.0399], ["Si", 0.8767, 0.6285, 0.0399], ["Si", 0.0094, 0.2315, 0.0045], ["Si", 0.2214, 0.0314, 0.9954], ["Si", 0.9883, 0.7712, 0.9989], ["Si", 0.2695, 0.476, 0.9982], ["Si", 0.48, 0.2743, 0.9993], ["Si", 0.7781, 0.9833, 0.998], ["Si", 0.5131, 0.7312, 0.0052], ["Si", 0.7292, 0.5312, 0.9972], ["O", 0.6798, 0.1437, 0.655], ["Zn", 0.3328, 0.156, 0.5752], ["O", 0.3547, 0.549, 0.807], ["O", 0.6424, 0.1674, 0.5439], ["O", 0.7899, 0.7741, 0.8866], ["O", 0.1024, 0.5736, 0.789], ["O", 0.8063, 0.9228, 0.7256], ["La", 0.4866, 0.9544, 0.648], ["O", 0.6377, 0.9688, 0.8079], ["La", 0.9156, 0.5482, 0.6156], ["O", 0.0699, 0.9476, 0.7449], ["O", 0.9366, 0.2906, 0.9655], ["O", 0.2119, 0.7581, 0.4668], ["O", 0.0953, 0.6247, 0.6514], ["O", 0.696, 0.4977, 0.8156], ["Zn", 0.9195, 0.9326, 0.778], ["O", 0.0373, 0.7293, 0.9534], ["O", 0.0914, 0.8915, 0.6477], ["O", 0.323, 0.5405, 0.7103], ["O", 0.0929, 0.9202, 0.8557], ["Zn", 0.0603, 0.2896, 0.6602], ["O", 0.4292, 0.1934, 0.8787], ["O", 0.7508, 0.0409, 0.953], ["La", 0.2257, 0.7906, 0.825], ["O", 0.2614, 0.184, 0.4618], ["O", 0.9164, 0.5901, 0.5451], ["Zn", 0.1879, 0.4973, 0.676], ["O", 0.6199, 0.6342, 0.9879], ["Zn", 0.0114, 0.5078, 0.7413], ["O", 0.0333, 0.9901, 0.4648], ["O", 0.6429, 0.8994, 0.5987], ["O", 0.1086, 0.8637, 0.5477], ["O", 0.8801, 0.582, 0.7092], ["Zn", 0.7641, 0.2816, 0.5189], ["O", 0.5122, 0.7396, 0.5216], ["La", 0.9834, 0.4793, 0.9295], ["O", 0.8493, 0.7751, 0.795], ["Zn", 0.2652, 0.3952, 0.5889], ["La", 0.2134, 0.0071, 0.5058], ["O", 0.5379, 0.9977, 0.7176], ["La", 0.6164, 0.8131, 0.7487], ["O", 0.0195, 0.5439, 0.4645], ["O", 0.3722, 0.7747, 0.6362], ["Zn", 0.0794, 0.9714, 0.595], ["Zn", 0.2059, 0.7589, 0.6395], ["La", 0.3693, 0.569, 0.5341], ["O", 0.9342, 0.3062, 0.5263], ["Zn", 0.8306, 0.1873, 0.9307], ["Zn", 0.1924, 0.6715, 0.9214], ["O", 0.3753, 0.3763, 0.9836], ["Zn", 0.6986, 0.1257, 0.7884], ["O", 0.2539, 0.992, 0.9489], ["La", 0.4922, 0.2337, 0.4948], ["O", 0.9846, 0.1452, 0.6837], ["Zn", 0.5771, 0.2463, 0.6955], ["O", 0.1773, 0.4963, 0.5489], ["La", 0.991, 0.2071, 0.7543], ["O", 0.1102, 0.1314, 0.9878], ["Zn", 0.5324, 0.5702, 0.8191], ["O", 0.1088, 0.3752, 0.7158], ["Zn", 0.8735, 0.2156, 0.8528], ["Zn", 0.6958, 0.4046, 0.8701], ["O", 0.1997, 0.5268, 0.9577], ["O", 0.4364, 0.1718, 0.6226], ["O", 0.9059, 0.3977, 0.775], ["O", 0.5281, 0.9373, 0.9002], ["O", 0.081, 0.6037, 0.8758], ["La", 0.4839, 0.5923, 0.6631], ["O", 0.5364, 0.4891, 0.8832], ["Zn", 0.1116, 0.0157, 0.6897], ["La", 0.9477, 0.7859, 0.6943], ["O", 0.1942, 0.1957, 0.7865], ["O", 0.157, 0.1229, 0.5688], ["O", 0.915, 0.0562, 0.5944], ["Zn", 0.5654, 0.1954, 0.8431], ["Zn", 0.3706, 0.8874, 0.925], ["O", 0.6048, 0.4084, 0.6722], ["La", 0.9059, 0.5765, 0.8244], ["O", 0.3136, 0.7519, 0.89], ["O", 0.6981, 0.5811, 0.6022], ["Zn", 0.0236, 0.4573, 0.5204], ["O", 0.3825, 0.3606, 0.4295], ["La", 0.587, 0.6993, 0.9063], ["O", 0.414, 0.2525, 0.7219], ["La", 0.5788, 0.3289, 0.598], ["Zn", 0.5598, 0.0999, 0.9196], ["Zn", 0.1918, 0.5075, 0.8394], ["O", 0.7818, 0.5084, 0.9517], ["O", 0.6944, 0.7102, 0.4537], ["O", 0.8735, 0.3799, 0.4294], ["Zn", 0.3301, 0.2173, 0.6684], ["O", 0.2225, 0.3429, 0.6425], ["Zn", 0.8332, 0.8999, 0.5869], ["La", 0.6091, 0.9516, 0.5309], ["O", 0.4813, 0.5489, 0.462], ["La", 0.718, 0.4512, 0.7404], ["O", 0.9328, 0.3207, 0.6198], ["O", 0.2371, 0.357, 0.8641], ["O", 0.4014, 0.8527, 0.4306], ["La", 0.2929, 0.3784, 0.7614], ["O", 0.6037, 0.7677, 0.6774], ["O", 0.4058, 0.0482, 0.5331], ["O", 0.3322, 0.9841, 0.8273], ["La", 0.3445, 0.0322, 0.7527], ["O", 0.8839, 0.3989, 0.872], ["O", 0.5428, 0.0285, 0.4587], ["Zn", 0.9948, 0.2104, 0.5702], ["O", 0.9652, 0.1233, 0.8939], ["O", 0.4553, 0.7744, 0.9623], ["O", 0.705, 0.2209, 0.8837], ["La", 0.9502, 0.9096, 0.905], ["La", 0.7039, 0.6113, 0.5308], ["O", 0.4205, 0.5048, 0.5987], ["O", 0.5611, 0.7464, 0.8354], ["O", 0.3695, 0.8176, 0.7631], ["La", 0.2077, 0.1329, 0.8588], ["Zn", 0.7157, 0.0561, 0.7054], ["O", 0.3829, 0.3172, 0.5484], ["Zn", 0.3786, 0.6471, 0.7543], ["O", 0.8038, 0.8311, 0.5318], ["O", 0.869, 0.7696, 0.6288], ["O", 0.8744, 0.8571, 0.4297], ["Zn", 0.6916, 0.7456, 0.627], ["O", 0.2827, 0.051, 0.6847], ["O", 0.5493, 0.213, 0.9619], ["O", 0.8843, 0.8777, 0.9861], ["O", 0.7162, 0.2187, 0.7383], ["Zn", 0.493, 0.9248, 0.8417], ["Zn", 0.4042, 0.3731, 0.8831], ["Zn", 0.5174, 0.7274, 0.4631], ["O", 0.7014, 0.2439, 0.462], ["O", 0.6308, 0.4132, 0.5312], ["Zn", 0.8497, 0.157, 0.6395], ["La", 0.991, 0.7616, 0.5036], ["O", 0.8766, 0.1035, 0.8043], ["Zn", 0.7296, 0.832, 0.8352], ["O", 0.5569, 0.6001, 0.747]]}, "definitions": "The barrier for holes is the channel's valence edge less the insulator's, and that for electrons is the insulator's conduction edge less the channel's. By our own rule, the glass's valence edge passes over one filled level for every 20 anions, which in oxides usually puts it 0.2 to 0.7 eV under the highest, and with nitrogen can put it further. Its conduction edge passes over up to as many empty levels that are spread over fewer than ten atoms.", "run_times": ["r²SCAN and HSE06 on the channel's crystal in our DFT code (8 atoms): 26 s on 16 vCPUs (Intel Xeon).", "melt, quench and vibrations of the glass with PET-MAD, 6 runs (110 atoms): 970 to 1,112 s each on 4 vCPUs (Intel Xeon).", "r²SCAN relaxation of the glass in our DFT code, 6 runs (110 atoms): 171 to 630 s each on 16 vCPUs (AMD EPYC, Intel Xeon).", "levels of the glass in our DFT code, once with HSE06 and twice with dielectric-dependent PBE0, 6 runs (110 atoms): 381 to 832 s each on 16 vCPUs (AMD EPYC).", "melt and quench of the insulator on the channel with PET-MAD, 10 runs (225 atoms): 616 to 3,151 s each on 16 vCPUs (AMD EPYC, Intel Xeon).", "r²SCAN relaxation of the stack in our DFT code, 10 runs (225 atoms): 190 to 814 s each on 16 vCPUs (AMD EPYC, Intel Xeon)."]}